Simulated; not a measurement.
{"formula": "La2Pt4AgP3", "space_group": "P-4m2", "property": "electric field gradients and quadrupole couplings", "method": {"name": "r²SCAN", "program": "dft", "known_error": "In our tests on 74 crystals, 83 quadrupole couplings of various elements lay typically 10% from the measured ones, and within 25% four times in five, though small ones can be far off."}, "notes": ["The gradients are for atoms at rest. Vzz is the tensor's principal value of largest size. A coupling is the size of eQVzz/h, for the isotope's tabulated quadrupole moment Q (Stone, IAEA, INDC(NDS)-0833, 2021). A site's number counts its element's sites in the structure's order.", "Spin–orbit coupling is left out, which can move the gradients at and beside Pt. In our tests it moved some heavy elements' by next to nothing, and Bi's in Bi₂Se₃ by over half."], "caution": "Some of these results are doubtful; see the notes after them.", "structure": {"cell": {"a": 4.282, "c": 10.198}, "sites": [["La", "2g", 0, 0.5, 0.2449], ["Pt", "1a", 0, 0, 0], ["Pt", "1b", 0.5, 0.5, 0], ["Pt", "2g", 0, 0.5, 0.6503], ["Ag", "1c", 0.5, 0.5, 0.5], ["P", "1d", 0, 0, 0.5], ["P", "2g", 0, 0.5, 0.8762]], "relaxed_in": "r²SCAN", "starting_structure": "a guess, made by putting other elements into a known structure and scaling its cell"}, "values": {"sites": {"La": {"Vzz_1e21_V_per_m2": 2.64, "asymmetry": 0.09, "Vzz_axis": "along c", "isotope": "139La", "quadrupole_coupling_size_MHz": 13.2, "highest_NQR_line_MHz": 2.82}, "Pt1": {"Vzz_1e21_V_per_m2": null}, "Pt2": {"Vzz_1e21_V_per_m2": null}, "Pt3": {"Vzz_1e21_V_per_m2": null}, "Ag": {"Vzz_1e21_V_per_m2": 4.38, "asymmetry": 0.0}, "P1": {"Vzz_1e21_V_per_m2": -1.19, "asymmetry": 0.0}, "P2": {"Vzz_1e21_V_per_m2": -0.39, "asymmetry": 0.71}}}, "ground_state": {"method": "r²SCAN", "program": "dft", "energy_above_hull_meV_per_atom": 182, "magnetic_order": "none"}, "notes_on_the_results": {"notes": ["In 10²¹ V/m², Vzz comes out as −2.57 (asymmetry 0.00) at Pt1, −2.37 (asymmetry 0.00) at Pt2 and +20.7 (asymmetry 0.68) at Pt3. That isn't given as a value, since it's what is left of large parts that cancel, on which our codes have disagreed.", "At Ag, P1 and P2, a coarser mesh of k-points may change the gradient by up to a quarter, or by 0.04 × 10²¹ V/m² where it is small."]}, "run_times": {"this_property": ["r²SCAN single point with electric field gradients (10 atoms, 2,250 k-points): 24 s on 16 vCPUs (Intel Xeon).", "r²SCAN single point with electric field gradients (10 atoms, 968 k-points): 53 s on 4 vCPUs (Intel Xeon).", "Together these used 9.9 vCPU-minutes."]}}